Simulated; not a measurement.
{"formula": "NbO2F", "space_group": "Ima2", "property": "Seebeck coefficient against doping and temperature", "of": {"carriers": "electrons"}, "method": {"name": "Boltzmann equation at a constant relaxation time, on HSE06's bands with spin–orbit coupling, as our own script fitted them to its levels and r²SCAN's", "program": "The DFT code and BoltzTraP2 26.3.1", "known_error": "In our only tests with gaps over 1 eV in r²SCAN, on three oxides and TiCoSb, whose gaps reach 2.2 eV, it fell short of all 14 measured coefficients, typically by a third."}, "notes": ["BoltzTraP2 interpolated the bands from 433 k-points that symmetry leaves distinct, and misses further points near the edges by about 1 meV.", "Each mass is that of one parabolic band with as many electrons and the same conductivity or Seebeck coefficient.", "While one sign of carrier conducts, the coefficient depends on how the relaxation time changes with energy, and not on its length. The second set of values has scattering in proportion to the density of states, which in doped crystals missed measurements by more, nearly always falling short, and sometimes had the wrong sign.", "The highest power factor is sought among the dopings of 10¹⁷ to 10²¹ per cm³ that give the coefficient the carriers' own sign, and leave the Fermi level within 0.5 eV of the gap.", "Doping only moves the Fermi level in the static crystal's bands, which is crude at 10²¹ per cm³. Phonon drag and polarons are left out, and whether the crystal can be so doped or so heated isn't calculated.", "The remaining notes are on the crystal's structure and ground state.", "The gap in r²SCAN is typically 20 to 30% too narrow, by our tests."], "caution": "Some of these results are doubtful; see the notes after them.", "structure": {"cell": {"a": 5.625, "b": 5.569, "c": 7.643}, "sites": [["Nb", "4b", 0.25, 0.218, 0], ["O", "4a", 0, 0, 0.0402], ["O", "4b", 0.25, 0.1971, 0.7618], ["F", "4a", 0, 0, 0.4856]], "relaxed_in": "r²SCAN", "starting_structure": "a calculated one from the Alexandria database"}, "values": {"net_doping_per_cm3": [1e+18, 1e+19, 1e+20, 1e+21], "seebeck_coefficient_microvolt_per_K": {"300 K": [-596, -398, -202, -41], "600 K": [-660, -462, -264, -82], "900 K": [-700, -502, -304, -121]}, "seebeck_coefficient_with_scattering_by_density_of_states_microvolt_per_K": {"300 K": [-566, -369, -185, -34], "600 K": [-643, -445, -249, -63], "900 K": [-678, -480, -282, -86]}, "seebeck_coefficient_by_axis_microvolt_per_K": {"a": {"300 K": [-598, -400, -203, -41], "600 K": [-660, -462, -264, -79], "900 K": [-698, -499, -301, -113]}, "b": {"300 K": [-593, -395, -200, -40], "600 K": [-658, -460, -262, -78], "900 K": [-696, -497, -299, -111]}, "c": {"300 K": [-553, -356, -178, -94], "600 K": [-753, -559, -378, -290], "900 K": [-950, -754, -559, -356]}}, "conductivity_over_relaxation_time_1e18_per_ohm_m_s": {"300 K": [0.036, 0.36, 3.6, 34], "600 K": [0.035, 0.35, 3.5, 33], "900 K": [0.034, 0.34, 3.4, 32]}, "conductivity_over_relaxation_time_by_axis_1e18_per_ohm_m_s": {"a": {"300 K": [0.066, 0.67, 6.7, 63], "600 K": [0.065, 0.65, 6.5, 60], "900 K": [0.063, 0.63, 6.2, 57]}, "b": {"300 K": [0.042, 0.42, 4.1, 37], "600 K": [0.04, 0.4, 3.9, 36], "900 K": [0.038, 0.38, 3.7, 34]}, "c": {"300 K": [0.00062, 0.0061, 0.052, 0.64], "600 K": [0.00063, 0.0063, 0.064, 1.3], "900 K": [0.0014, 0.015, 0.16, 3.3]}}, "fermi_level_above_the_conduction_band_bottom_eV": {"300 K": [-0.11, -0.05, 0.02, 0.19], "600 K": [-0.28, -0.16, -0.03, 0.18], "900 K": [-0.46, -0.28, -0.1, 0.16]}, "conductivity_mass_in_electron_masses": {"300 K": [0.78, 0.78, 0.78, 0.84], "600 K": [0.8, 0.8, 0.8, 0.86], "900 K": [0.83, 0.83, 0.83, 0.89]}, "seebeck_mass_in_electron_masses": {"300 K": [2.2, 2.2, 2.1, 1.4], "600 K": [1.8, 1.8, 1.8, 1.4], "900 K": [1.7, 1.7, 1.6, 1.5]}, "highest_power_factor_over_relaxation_time_1e10_W_per_m_K2_s": {"300 K": 15, "600 K": 30, "900 K": 48}, "doping_at_that_power_factor_per_cm3": {"300 K": 2e+20, "600 K": 3e+20, "900 K": 6e+20}, "seebeck_coefficient_at_that_power_factor_microvolt_per_K": {"300 K": -164, "600 K": -167, "900 K": -159}, "gap_of_these_bands_eV": 3.74}, "ground_state": {"method": "r²SCAN", "program": "dft", "energy_above_hull_meV_per_atom": 37, "magnetic_order": "none"}, "notes_on_the_results": {"notes": ["The bands are r²SCAN's, corrected by a fit to HSE06's own levels at 60 k-points. Near the edges the fit misses a point that is left out of it by about 3 meV, on average.", "The bands have a gap of 3.74 eV, against a gap of 2.72 eV in r²SCAN with spin–orbit coupling.", "Within 0.3 eV of their bottom, the conduction bands have minima at Γ (one valley).", "The values without an axis are for grains of all orientations side by side. It can conduct under 5% as well along c as it does at best, so the coefficient there is of little use.", "The remaining notes are on the crystal's structure and ground state.", "The crystal lies 37 meV per atom above another structure of this formula, one from our own calculations in space group P3_121."]}, "run_times": {"this_property": ["r²SCAN+SOC single point with band energies, 4 runs (8 atoms, 4×4×4 k-mesh): from 16 s (bands at 129 k-points) to 34 s (bands at 153 k-points) on 16 vCPUs (Intel Xeon), summing to 1.7 min.", "r²SCAN+SOC single point with band energies (8 atoms, 4×4×4 k-mesh, bands at 13 k-points): 18 s on 4 vCPUs (Intel Xeon).", "Gaussian-process model of a hybrid's correction to the bands, 3 runs: 4 s each on 4 vCPUs (AMD EPYC), summing to 12 s.", "HSE06+SOC single point with band energies, 2 runs (8 atoms, 48 k-points, light settings): 94 s (bands at 20 k-points) and 95 s (bands at 27 k-points) on 16 vCPUs (Intel Xeon).", "BoltzTraP2, band interpolation and Boltzmann transport (8 atoms, 18 bands, 433 irreducible k-points): 14 s on 4 vCPUs (AMD EPYC).", "BoltzTraP2, band interpolation and search for valleys (8 atoms, 18 bands, 433 irreducible k-points): 5 s on 4 vCPUs (AMD EPYC).", "Together these used 81 vCPU-minutes."]}}